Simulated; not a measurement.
{"formula": "LaMgCu17", "space_group": "R3m", "property": "electric field gradients and quadrupole couplings", "method": {"name": "r²SCAN", "program": "dft", "known_error": "In our tests on 74 crystals, 83 quadrupole couplings of various elements lay typically 10% from the measured ones, and within 25% four times in five, though small ones can be far off."}, "notes": ["The gradients are for atoms at rest. Vzz is the tensor's principal value of largest size. A coupling is the size of eQVzz/h, for the isotope's tabulated quadrupole moment Q (Stone, IAEA, INDC(NDS)-0833, 2021). A site's number counts its element's sites in the structure's order."], "caution": "Some of these results are doubtful; see the notes after them.", "values": {"sites": {"La": {"Vzz_1e21_V_per_m2": 2.81, "asymmetry": 0.0, "isotope": "139La", "quadrupole_coupling_size_MHz": 14.0, "highest_NQR_line_MHz": 2.99}, "Mg": {"Vzz_1e21_V_per_m2": 0.15, "asymmetry": 0.0, "isotope": "25Mg", "quadrupole_coupling_size_MHz": 0.721, "highest_NQR_line_MHz": 0.216}, "Cu1": {"Vzz_1e21_V_per_m2": 1.48, "asymmetry": 0.0, "Vzz_axis": "along c (towards a neighbouring Cu)", "isotope": "63Cu", "quadrupole_coupling_size_MHz": 7.85, "highest_NQR_line_MHz": 3.92}, "Cu2": {"Vzz_1e21_V_per_m2": 2.45, "asymmetry": 0.0, "Vzz_axis": "along c (towards a neighbouring Cu)", "isotope": "63Cu", "quadrupole_coupling_size_MHz": 13.0, "highest_NQR_line_MHz": 6.52}, "Cu3": {"Vzz_1e21_V_per_m2": 3.37, "asymmetry": 0.75, "Vzz_axis": "at 62° to its shortest bond (to Cu)", "isotope": "63Cu", "quadrupole_coupling_size_MHz": 17.9, "highest_NQR_line_MHz": 9.77}, "Cu4": {"Vzz_1e21_V_per_m2": -5.39, "asymmetry": 0.98, "isotope": "63Cu", "quadrupole_coupling_size_MHz": 28.7, "highest_NQR_line_MHz": 16.5}, "Cu5": {"Vzz_1e21_V_per_m2": -4.28, "asymmetry": 0.5, "Vzz_axis": "at right angles to c", "isotope": "63Cu", "quadrupole_coupling_size_MHz": 22.8, "highest_NQR_line_MHz": 11.9}, "Cu6": {"Vzz_1e21_V_per_m2": -4.08, "asymmetry": 0.76, "Vzz_axis": "at 26° to its shortest bond (to Cu)", "isotope": "63Cu", "quadrupole_coupling_size_MHz": 21.7, "highest_NQR_line_MHz": 11.9}}}, "structure": {"cell": {"a": 8.456, "c": 12.345}, "sites": [["La", "3a", 0, 0, 0.0014], ["Mg", "3a", 0, 0, 0.3188], ["Cu", "3a", 0, 0, 0.5557], ["Cu", "3a", 0, 0, 0.7504], ["Cu", "9b", 0.1674, 0.8326, 0.4921], ["Cu", "9b", 0.1687, 0.8313, 0.8372], ["Cu", "9b", 0.1715, 0.8285, 0.1451], ["Cu", "18c", 0.0397, 0.3688, 0.3244]], "relaxed_in": "r²SCAN", "starting_structure": "a calculated one from the Alexandria database"}, "ground_state": {"method": "r²SCAN", "program": "dft", "energy_above_hull_meV_per_atom": 50, "magnetic_order": "none"}, "notes_on_the_results": {"notes": ["By Löwdin's projections, Cu4's d orbitals hold 9.78 electrons, and dxy + dx²−y² − (dxz + dyz)/2 − dz² is +0.01, with z along the axis of Vzz; Cu5's d orbitals hold 9.78 electrons, and dxy + dx²−y² − (dxz + dyz)/2 − dz² is +0.02, with z along the axis of Vzz; Cu6's d orbitals hold 9.79 electrons, and dxy + dx²−y² − (dxz + dyz)/2 − dz² is +0.01, with z along the axis of Vzz. These counts move charge from anions to cations, so they compare only between sites with like neighbours, and to about 0.03 electron. A positive imbalance makes Vzz more positive, but uneven p orbitals, which aren't counted, often outweigh it.", "At La and Mg, a coarser mesh of k-points may change the gradient by up to a quarter, or by 0.04 × 10²¹ V/m² where it is small.", "Where the asymmetry is near 1, Vzz's sign and axis say little."]}, "run_times": {"this_property": ["r²SCAN single point with electric field gradients, 2 runs (19 atoms): 51 s (400 k-points) and 1.8 min (864 k-points) on 16 vCPUs (Intel Xeon).", "r²SCAN single point (19 atoms, 400 k-points): 79 s on 16 vCPUs (Intel Xeon).", "Together these used 63 vCPU-minutes."]}}